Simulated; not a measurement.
{"material": "amorphous SiO₂/largely crystalline HfO₂ with an oxide layer of 75% Sr and 25% B", "family": "dipole layers between amorphous silica and largely crystalline hafnia", "design": {"dopant": "B", "codopant": "Sr", "share": 75}, "added_cations_1e14_per_cm2": {"B": 1.81, "Sr": 5.44}, "method": "Learned potentials made this structure. NEP89 quenched the two films, and PET-MAD relaxed them, and then, with every mass set to 25 u, melted the middle of the stack at 5000 K, held it at 3200 K for 4.5 ps, cooled it to 1400 K in 9 ps and then to 100 K, and relaxed it. r²SCAN at 500 eV (PAW, Γ point, dipole correction) then relaxed it for up to 12 steps, towards 0.12 eV/Å. Atoms tagged 0 stayed where the potentials put them, and those tagged 2 moved as one body. The undoped stacks' and crystalline oxides' values were calculated beforehand in the DFT code, with the same PAW files. A threshold shift is the vacuum step of a blank, which is the same stack with a layer of HfO₂, less this stack's.", "check_against_measurements": "This method missed its check: for six elements, differences between mean shifts were 0.32 V off, where 0.25 was allowed and predicting no change gives 0.44. That supports a large change's direction, and not its size. The other quantities are unchecked. No measured shift was compared for B. Measured with Sr alone, in other stacks: the most negative of five caps of unknown dose (Kirsch et al., Applied Physics Letters, 2008), whose shifts were 0.25 to 0.6 V in size (Sivasubramani et al., VLSI Symposium 2007).", "limits": "There is no silicon channel, gate metal or fixed charge, and the layer was put at the interface by hand. The potentials have no explicit long-range electrostatics. PET-MAD's energies favour large dipoles more than r²SCAN's do, so it probably exaggerates differences between layers. The slab's free faces can set its gap. The melt's height is fixed by an assumed volume for each oxide, which the added thickness mostly repeats.", "note": "This is one small glass. Its step scatters from glass to glass by 0.6 to 1.2 V, depending on the layer, so only the mean of many is a prediction. A state's shares are as the DFT code divides it among the atoms, and another division would give other shares.", "zero_of_the_shifts": "The blank only adds HfO₂ to HfO₂, which should shift nothing, yet its vacuum step lies 0.26 ± 0.05 V from that of the stack with no layer, for an unknown cause. So the zero of these shifts is unsure by about that much, and those from the blank were mostly more negative than the measured ones.", "threshold_shift_of_all_cells_V": {"mean": -0.932, "standard_error": 0.089, "cells": 127, "mean_from_the_stack_with_no_layer": -0.661}, "r2SCAN": {"vacuum_step_hafnia_less_silica_eV": -1.82, "slab_gap_eV": 3.628, "highest_filled_state_shares": {"O": 0.95, "Si": 0.03, "Hf": 0.0, "Sr": 0.01, "B": 0.0}, "lowest_empty_state_shares": {"O": 0.39, "Si": 0.0, "Hf": 0.61, "Sr": 0.0, "B": 0.0}, "threshold_shift_V": -0.565, "largest_force_left_eV_per_angstrom": 0.382, "dopants": {"B": {"effective_coordination_number": 2.96, "oxygen_bond_angstrom": 1.374, "share_of_its_oxygens_on_Si": 0.4, "share_of_its_oxygens_on_Hf": 0.4}, "Sr": {"effective_coordination_number": 5.2, "oxygen_bond_angstrom": 2.537, "share_of_its_oxygens_on_Si": 0.77, "share_of_its_oxygens_on_Hf": 0.27}}, "Si_O_Si_bridges": 41, "oxygens_on_one_Si": 14, "O_O_bonds": 0}, "structure_from_the_learned_potentials": {"cell_angstrom": [10.5, 10.5, 29.0], "elements": "O Si Si Si O O O Si O O O Si Si O Si O Si Si Si O Si O O Si O O O Si Si O O O O O Si O O Si O O Si O O O O Si O O Si O O O O Si O Si O O O Si Si O O Si O O O O O O O O Hf O O Hf O O O O Hf O O Hf Hf O Hf O O O Hf O Hf O O O O O Hf O Hf O O O Hf O O Hf O O Hf Hf O O Hf O O O O Hf Hf O O O O Hf O Hf O O Hf O O O Hf O O O Hf O Hf O O Hf O O Sr Sr O O O O B O Sr Sr O Sr Sr B O", "tags": "11100011111001000110111001011001110001011000001100101011000001110010000121212211121221122211111221212111221211112122221122111122221211222222112111111111111111111", "positions_angstrom": [[1.039, 5.515, 12.04], [7.295, 5.584, 11.675], [6.448, 7.309, 9.169], [1.159, 3.825, 5.966], [6.919, 7.622, 5.982], [6.469, 1.469, 6.204], [10.11, 4.68, 10.056], [10.222, 5.869, 11.242], [0.662, 10.1, 10.857], [5.666, 1.899, 12.633], [2.984, 8.579, 10.787], [8.874, 3.632, 6.292], [10.361, 4.846, 8.467], [6.602, 6.508, 12.803], [3.841, 4.795, 5.77], [1.033, 4.197, 7.553], [7.846, 0.888, 6.881], [8.454, 0.882, 9.924], [4.196, 9.337, 10.095], [4.77, 3.497, 5.371], [7.155, 2.566, 12.211], [9.916, 1.59, 9.809], [4.793, 7.587, 14.278], [8.081, 8.376, 6.866], [1.217, 0.791, 8.203], [10.078, 7.524, 10.981], [1.856, 8.238, 7.384], [5.509, 8.938, 14.888], [0.945, 0.986, 9.853], [8.982, 2.022, 6.585], [10.392, 9.069, 8.836], [6.724, 4.089, 11.765], [5.416, 8.256, 9.951], [7.525, 1.843, 10.799], [2.26, 1.358, 7.1], [3.602, 4.779, 7.369], [3.718, 9.927, 8.594], [10.01, 9.04, 10.395], [2.317, 4.683, 5.178], [8.875, 5.548, 12.131], [5.15, 6.205, 13.52], [7.567, 8.204, 8.425], [1.594, 2.268, 5.952], [10.159, 4.002, 5.34], [4.715, 6.122, 5.449], [6.066, 3.047, 6.254], [7.105, 6.244, 10.198], [8.635, 9.868, 10.546], [0.318, 7.854, 7.859], [0.245, 6.421, 8.633], [2.073, 1.664, 10.725], [8.157, 9.908, 6.325], [0.812, 10.452, 14.407], [4.162, 3.597, 8.312], [4.06, 5.616, 12.545], [5.731, 0.223, 12.546], [7.372, 3.883, 5.73], [3.384, 2.216, 7.913], [7.768, 0.681, 8.466], [3.17, 9.232, 7.217], [5.41, 7.195, 6.458], [3.944, 4.056, 9.819], [8.281, 2.536, 13.347], [1.337, 1.387, 14.943], [5.585, 6.609, 7.973], [2.811, 0.039, 6.324], [4.763, 10.438, 11.205], [9.612, 7.793, 6.739], [8.996, 4.578, 7.614], [4.389, 8.449, 6.526], [5.712, 3.369, 7.826], [4.882, 10.11, 13.848], [4.102, 0.047, 23.393], [4.622, 10.229, 19.035], [5.574, 0.048, 22.009], [2.839, 0.251, 19.673], [2.809, 8.804, 23.766], [8.094, 7.046, 21.814], [3.958, 2.106, 19.376], [1.902, 8.799, 20.064], [0.177, 1.823, 18.064], [8.098, 3.547, 21.815], [6.918, 5.407, 20.169], [4.102, 3.547, 23.396], [6.686, 5.3, 22.3], [1.606, 0.066, 18.148], [0.066, 5.287, 17.814], [5.569, 7.048, 22.006], [0.003, 1.797, 23.817], [0.002, 8.798, 23.819], [5.68, 1.638, 18.442], [9.353, 5.34, 19.529], [8.24, 3.536, 19.612], [6.914, 1.703, 20.17], [1.547, 5.301, 20.22], [2.849, 0.048, 21.808], [5.25, 8.796, 23.822], [9.58, 8.795, 20.017], [9.354, 3.547, 23.397], [5.598, 5.118, 14.688], [1.436, 5.302, 22.294], [1.537, 1.827, 20.143], [9.638, 10.429, 17.999], [7.115, 8.828, 15.065], [1.439, 1.799, 22.293], [0.318, 7.05, 22.004], [9.398, 3.453, 17.916], [6.689, 1.797, 22.302], [4.517, 7.365, 18.838], [9.395, 1.789, 19.747], [5.764, 8.842, 18.163], [8.31, 7.104, 19.614], [5.574, 3.548, 22.009], [6.578, 3.549, 18.389], [1.438, 8.8, 22.292], [0.323, 0.049, 22.003], [0.001, 5.299, 23.819], [5.247, 5.299, 23.822], [9.503, 7.364, 17.878], [2.601, 3.585, 19.695], [9.352, 7.048, 23.396], [8.1, 0.041, 21.816], [6.912, 6.977, 17.986], [6.978, 8.771, 20.044], [4.948, 1.789, 16.621], [8.325, 0.036, 19.65], [2.847, 3.55, 21.812], [9.357, 0.045, 23.395], [8.06, 5.3, 23.77], [8.063, 1.8, 23.771], [0.362, 8.822, 18.487], [2.807, 5.304, 23.765], [3.99, 5.061, 19.647], [6.99, 0.079, 18.065], [6.688, 8.798, 22.299], [2.842, 7.057, 21.81], [0.322, 3.55, 22.004], [2.81, 1.8, 23.765], [4.099, 7.049, 23.394], [5.251, 1.797, 23.822], [2.779, 6.87, 19.677], [1.453, 3.634, 18.05], [8.06, 8.797, 23.772], [5.602, 5.44, 18.562], [7.215, 10.292, 12.687], [2.828, 1.345, 15.682], [7.977, 6.7, 15.759], [2.975, 6.209, 10.528], [4.778, 4.866, 16.852], [0.192, 1.907, 16.015], [4.943, 9.079, 16.399], [1.522, 2.401, 13.692], [3.916, 2.152, 15.824], [10.015, 5.382, 15.974], [3.417, 3.211, 12.111], [8.705, 0.25, 14.447], [1.497, 6.984, 18.14], [2.366, 10.199, 12.554], [10.257, 3.995, 13.929], [4.796, 4.432, 15.581], [4.027, 3.369, 15.128]]}, "structure_after_r2SCAN": {"cell_angstrom": [10.5, 10.5, 29.0], "elements": "O Si Si Si O O O Si O O O Si Si O Si O Si Si Si O Si O O Si O O O Si Si O O O O O Si O O Si O O Si O O O O Si O O Si O O O O Si O Si O O O Si Si O O Si O O O O O O O O Hf O O Hf O O O O Hf O O Hf Hf O Hf O O O Hf O Hf O O O O O Hf O Hf O O O Hf O O Hf O O Hf Hf O O Hf O O O O Hf Hf O O O O Hf O Hf O O Hf O O O Hf O O O Hf O Hf O O Hf O O Sr Sr O O O O B O Sr Sr O Sr Sr B O", "tags": "11100011111001000110111001011001110001011000001100101011000001110010000121212211121221122211111221212111221211112122221122111122221211222222112111111111111111111", "positions_angstrom": [[1.085, 5.56, 11.92], [7.288, 5.645, 11.681], [6.419, 7.35, 9.166], [1.159, 3.825, 5.966], [6.919, 7.622, 5.982], [6.469, 1.469, 6.204], [10.052, 4.686, 10.047], [10.222, 5.902, 11.202], [0.595, 10.123, 10.838], [5.564, 2.019, 12.521], [2.951, 8.66, 10.828], [8.874, 3.632, 6.292], [10.361, 4.846, 8.467], [6.585, 6.481, 12.9], [3.841, 4.795, 5.77], [1.033, 4.197, 7.553], [7.846, 0.888, 6.881], [8.427, 0.894, 9.927], [4.158, 9.382, 10.096], [4.77, 3.497, 5.371], [7.057, 2.65, 12.156], [9.886, 1.601, 9.796], [4.594, 7.854, 13.796], [8.081, 8.376, 6.866], [1.217, 0.791, 8.203], [10.033, 7.551, 10.968], [1.856, 8.238, 7.384], [4.87, 9.19, 14.691], [0.911, 0.987, 9.831], [8.982, 2.022, 6.585], [10.392, 9.069, 8.836], [6.718, 4.162, 11.656], [5.334, 8.242, 9.932], [7.5, 1.832, 10.823], [2.26, 1.358, 7.1], [3.602, 4.779, 7.369], [3.718, 9.927, 8.594], [9.957, 9.059, 10.383], [2.317, 4.683, 5.178], [8.869, 5.615, 12.119], [4.982, 6.36, 13.324], [7.567, 8.204, 8.425], [1.594, 2.268, 5.952], [10.159, 4.002, 5.34], [4.715, 6.122, 5.449], [6.066, 3.047, 6.254], [7.094, 6.349, 10.24], [8.577, 9.876, 10.563], [0.318, 7.854, 7.859], [0.245, 6.421, 8.633], [2.057, 1.644, 10.681], [8.157, 9.908, 6.325], [0.423, 10.49, 14.443], [4.162, 3.597, 8.312], [4.08, 5.7, 12.241], [5.571, 0.36, 12.465], [7.372, 3.883, 5.73], [3.384, 2.216, 7.913], [7.768, 0.681, 8.466], [3.17, 9.232, 7.217], [5.41, 7.195, 6.458], [3.908, 4.083, 9.797], [8.091, 2.625, 13.37], [0.936, 1.481, 14.754], [5.585, 6.609, 7.973], [2.811, 0.039, 6.324], [4.804, 10.539, 11.046], [9.612, 7.793, 6.739], [8.996, 4.578, 7.614], [4.389, 8.449, 6.526], [5.712, 3.369, 7.826], [4.467, 10.406, 13.646], [3.477, 0.426, 22.88], [4.064, 10.582, 18.439], [4.95, 0.427, 21.496], [2.314, 0.612, 19.158], [2.185, 9.184, 23.253], [7.47, 7.426, 21.301], [3.375, 2.466, 18.825], [1.322, 9.179, 19.574], [-0.354, 2.204, 17.752], [7.473, 3.926, 21.302], [6.31, 5.766, 19.686], [3.478, 3.927, 22.883], [6.062, 5.68, 21.787], [1.028, 0.435, 17.702], [-0.425, 5.668, 17.478], [4.945, 7.428, 21.493], [-0.622, 2.176, 23.304], [-0.622, 9.178, 23.306], [5.119, 1.987, 17.947], [8.747, 5.716, 19.091], [7.631, 3.91, 19.121], [6.307, 2.082, 19.667], [0.952, 5.69, 19.676], [2.224, 0.428, 21.295], [4.625, 9.176, 23.309], [8.998, 9.18, 19.527], [8.729, 3.926, 22.884], [5.117, 5.458, 14.699], [0.811, 5.681, 21.782], [0.963, 2.224, 19.618], [9.053, 10.817, 17.495], [6.332, 9.169, 15.458], [0.815, 2.179, 21.78], [-0.306, 7.43, 21.491], [8.854, 3.802, 17.501], [6.065, 2.177, 21.789], [3.977, 7.735, 18.337], [8.79, 2.135, 19.332], [5.238, 9.178, 17.488], [7.702, 7.479, 19.123], [4.949, 3.928, 21.496], [5.998, 3.935, 17.884], [0.814, 9.179, 21.779], [-0.302, 0.429, 21.49], [-0.624, 5.678, 23.306], [4.623, 5.678, 23.309], [8.924, 7.743, 17.417], [2.091, 3.987, 19.191], [8.727, 7.428, 22.883], [7.476, 0.421, 21.303], [6.334, 7.263, 17.492], [6.375, 9.136, 19.511], [4.642, 2.101, 16.044], [7.726, 0.385, 19.156], [2.222, 3.929, 21.299], [8.732, 0.425, 22.882], [7.436, 5.68, 23.257], [7.438, 2.179, 23.258], [-0.204, 9.201, 17.998], [2.182, 5.683, 23.252], [3.445, 5.484, 19.313], [6.431, 0.454, 17.565], [6.063, 9.178, 21.786], [2.218, 7.437, 21.297], [-0.303, 3.93, 21.491], [2.186, 2.18, 23.252], [3.474, 7.429, 22.881], [4.626, 2.177, 23.309], [2.238, 7.277, 19.183], [0.911, 4.013, 17.59], [7.436, 9.177, 23.259], [4.987, 5.811, 18.103], [6.964, 10.265, 12.878], [2.417, 1.593, 15.506], [7.579, 6.984, 15.331], [2.979, 6.309, 10.262], [3.819, 5.043, 16.614], [-0.23, 2.2, 15.682], [3.892, 9.238, 15.967], [1.174, 2.332, 13.402], [3.487, 2.422, 15.416], [9.595, 5.719, 15.63], [3.128, 3.344, 12.008], [8.277, 0.542, 14.75], [0.944, 7.387, 17.662], [2.144, 10.242, 12.599], [10.039, 4.068, 13.872], [4.134, 4.712, 15.353], [3.488, 3.649, 14.71]]}, "run_times": ["melt and quench of 2 cells with the learned potential PET-MAD, 64 runs (161 atoms): 2,542 to 6,473 s each on 4 vCPUs (AMD EPYC, Intel Xeon).", "r²SCAN relaxation, 127 runs (161 atoms): 115 to 875 s each on 16 vCPUs (AMD EPYC, Intel Xeon).", "HSE06 single point, 4 runs (161 atoms): 391 to 465 s each on 16 vCPUs (AMD EPYC)."]}